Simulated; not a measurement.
{"formula": "CoNi12Rh3", "space_group": "P4/mmm", "property": "Bader charges", "method": {"name": "r²SCAN, with Bader's analysis of the density", "program": "our DFT code", "known_error": "In our tests on over 100 crystals, our DFT code's and VASP's mean charges of an element differed by 0.01 e in the median, and by about 0.3 e at most, in perchlorates, where our DFT code's match a calculation with all the electrons."}, "notes": ["Sites are numbered by element in the order of the structure's list, and are given only where an element's atoms differ by 0.05 e or more.", "A Bader charge is not an oxidation state: in a salt it's usually smaller, and in an alloy it also counts how the atoms share the space.", "Our own script averages the atoms' charges, and gives any maximum of the density on a bond between two like atoms of a non-metal or metalloid to those atoms.", "Electrons between the atoms, as in an electride, count as an atom's unless the density has a maximum there.", "The remaining notes are on the crystal's structure and ground state.", "r²SCAN puts the magnetic metals Cr, Fe and Co too low in energy beside many of their compounds, so one that has been made can seem unstable, most of all where that element is among its competing phases.", "r²SCAN can give a metal moments that are too large, or that the real one lacks, and can choose the wrong order."], "caution": "The crystal's structure or ground state is in some doubt; see the notes after the results.", "values": {"mean_charges_e": {"Co": 0.23, "Ni": 0.06, "Rh": -0.33}, "charges_of_unlike_sites_e": {"Ni1": -0.07, "Ni2": 0.11, "Ni3": 0.11, "Ni4": 0.02, "Ni5": 0.11}, "mean_basin_volumes_Å3": {"Co": 10.4, "Ni": 10.6, "Rh": 14.5}}, "structure": {"cell": {"a": 3.578, "c": 14.145}, "sites": [["Co", "1a", 0, 0, 0], ["Ni", "1c", 0.5, 0.5, 0], ["Ni", "1d", 0.5, 0.5, 0.5], ["Ni", "2h", 0.5, 0.5, 0.2464], ["Ni", "4i", 0, 0.5, 0.1181], ["Ni", "4i", 0, 0.5, 0.3727], ["Rh", "1b", 0, 0, 0.5], ["Rh", "2g", 0, 0, 0.2451]], "relaxed_in": "r²SCAN", "starting_structure": "a calculated one from the Alexandria database"}, "ground_state": {"method": "r²SCAN", "program": "our DFT code", "energy_above_hull_meV_per_atom": 17, "magnetic_order": "ferromagnetic"}, "notes_on_the_results": {"notes": ["The remaining notes are on the crystal's structure and ground state.", "The ground state leaves out spin–orbit coupling, which is strong on Rh, and can change or remove the moments, and with them the order and any gap."]}, "run_times": {"this_property": ["Our DFT code, r²SCAN single point with Bader charges (16 atoms, 1,176 k-points, spin-polarised): 3.3 min on 16 vCPUs (Intel Xeon)."]}}